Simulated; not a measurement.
{"formula": "Sr3Mg7Sn4", "space_group": "C2/m", "property": "band gap", "method": {"name": "HSE06, without phonons or spin–orbit coupling", "program": "dft", "known_error": "In our tests HSE06 closed several narrow gaps, of up to 0.3 eV, and an optical one of 0.75 eV. A zero can also be false where the real crystal has a lower symmetry."}, "structure": {"cell": {"a": 17.964, "b": 4.743, "c": 10.985, "beta": 124.84}, "sites": [["Sr", "2a", 0, 0, 0], ["Sr", "4i", 0.3038, 0, 0.2994], ["Mg", "2c", 0, 0, 0.5], ["Mg", "4i", 0.1604, 0, 0.4297], ["Mg", "4i", 0.3215, 0, 0.9786], ["Mg", "4i", 0.492, 0, 0.6941], ["Sn", "4i", 0.1214, 0, 0.837], ["Sn", "4i", 0.3451, 0, 0.7322]], "relaxed_in": "r²SCAN", "starting_structure": "a calculated one from the Alexandria database"}, "values": {"band_gap_eV": 0.0, "band_gap_with_spin_orbit_eV": null}, "ground_state": {"method": "r²SCAN", "program": "dft", "energy_above_hull_meV_per_atom": 33, "band_gap_eV": 0.0, "band_gap_with_spin_orbit_eV": 0.0, "magnetic_order": "none"}, "notes_on_the_results": {"notes": ["HSE06 with spin–orbit coupling wasn't run, since so plain a metal would have no gap with it either."]}, "run_times": {"this_property": ["HSE06 single point with band energies (14 atoms, 54 k-points, bands at 10 k-points): 47 s on 32 vCPUs (Intel Xeon)."]}}